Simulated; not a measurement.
{"formula": "Sr4MgZn", "space_group": "P4/mmm", "property": "surface energy and work function", "of": {"face": "(1 0 1)", "termination": "Sr, with Sr at 0.09 Å and MgZn at 1.46 Å beneath it as cut"}, "method": {"name": "r²SCAN on a slab", "program": "dft", "known_error": "In our r²SCAN tests, work functions were 0.2 eV too low on average and up to 0.7 (37 faces of 16 crystals), and five elements' mean surface energies within 21% of measurement; compounds' are untested."}, "notes": ["The surface stress is rough: in our test on one face of a metal, it went from 0.8 to 1.9 N/m with the mesh and the thickness.", "The cut breaks 16.2 Sr–Sr (3.69 to 4.40 Å), 6.5 Sr–Mg (3.59 Å) and 6.5 Sr–Zn (3.41 Å) bonds per nm², for the two new faces together.", "The slab is bare and stoichiometric. A learned potential (PET-OMat) chose its cut and starting positions, from which r²SCAN relaxed it, with its middle held. A reconstruction may have been missed, and no other thickness was tried."], "caution": "Some of these results are doubtful; see the notes after them.", "structure": {"cell": {"a": 4.055, "c": 14.702}, "sites": [["Sr", "2g", 0, 0, 0.3745], ["Sr", "2h", 0.5, 0.5, 0.1475], ["Mg", "1a", 0, 0, 0], ["Zn", "1d", 0.5, 0.5, 0.5]], "relaxed_in": "r²SCAN", "starting_structure": "a calculated one from the Open Quantum Materials Database", "slab": {"atoms": 24, "thickness_A": 15.6, "surface_cell": {"a": 4.05, "b": 15.25, "gamma": 90.0}}}, "values": {"surface_energy_J_per_m2": 0.58, "work_function_eV": 2.68, "tensile_surface_stress_averaged_over_directions_N_per_m": 0.1, "outer_atoms_move_out_from_slab_middle_A": {"Sr": 0.31}}, "ground_state": {"method": "r²SCAN", "program": "dft", "energy_above_hull_meV_per_atom": 25, "magnetic_order": "none"}, "notes_on_the_results": {"notes": ["Relaxing forms new Sr–Zn bonds of 3.73 Å in place of severed ones.", "It moves Sr atoms by up to 2.0 Å, so the values are of a face that has rearranged, and may no longer end as it was cut."]}, "run_times": {"this_property": ["The learned potential PET-OMat, first guess at the structure, which DFT may not use (6 atoms): 9 s on 4 vCPUs (AMD EPYC).", "The learned potential PET-OMat, screening and relaxations of candidate slabs, 3 runs (at most 112 atoms): from 55 s (1 face) to 4.2 min (13 faces) on 16 vCPUs, summing to 6.3 min.", "r²SCAN relaxation in a fixed cell (6 atoms, 81 k-points, cell with vacuum, 3 steps): 30 s on 4 vCPUs (Intel Xeon).", "r²SCAN relaxation in a fixed cell, 3 runs (cell with vacuum): from 27 s (24 atoms, 27 k-points, 4 steps) to 2.6 min (48 atoms, 18 k-points, 6 steps) on 16 vCPUs, summing to 5.6 min.", "r²SCAN single point, 4 runs (6 atoms): from 32 s (980 k-points) to 72 s (952 k-points) on 4 vCPUs (Intel Xeon), summing to 3.4 min.", "r²SCAN single point, 4 runs: from 15 s (12 atoms, 448 k-points) to 2.4 min (24 atoms, 56 k-points, cell with vacuum) on 16 vCPUs, summing to 5.0 min.", "Together these used 4.8 vCPU-hours.", "These runs were for 4 cuts of its faces together."]}}